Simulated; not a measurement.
{"formula": "C11H9FN2O2", "space_group": "P-1", "property": "Bader charges", "method": {"name": "r²SCAN+rVV10, with Bader's analysis of the density", "program": "our DFT code", "known_error": "In our tests on over 100 crystals, our DFT code's and VASP's mean charges of an element differed by 0.01 e in the median, and by about 0.3 e at most, in perchlorates, where our DFT code's match a calculation with all the electrons."}, "notes": ["Sites are numbered by element in the order of the structure's list, and are given only where an element's atoms differ by 0.05 e or more.", "A Bader charge is not an oxidation state: in a salt it's usually smaller, and in an alloy it also counts how the atoms share the space.", "Our own script averages the atoms' charges, and gives any maximum of the density on a bond between two like atoms of a non-metal or metalloid to those atoms.", "The remaining notes are on the crystal's structure and ground state.", "In a crystal of molecules, the gap in r²SCAN+rVV10 was typically 35 to 45% narrower than by G₀W₀ in our tests."], "values": {"mean_charges_e": {"C": 0.42, "H": 0.13, "O": -1.23, "N": -1.32, "F": -0.68}, "charges_of_unlike_sites_e": {"C1": 0.49, "C2": 0.57, "C3": 1.49, "C4": 0.35, "C5": -0.04, "C6": -0.06, "C7": 1.98, "C8": -0.03, "C9": -0.04, "C10": -0.05, "C11": -0.05, "H1": 0.09, "H2": 0.16, "H3": 0.05, "H4": 0.08, "H5": 0.08, "H6": 0.04, "H7": 0.54, "H8": 0.04, "H9": 0.09}, "mean_basin_volumes_Å3": {"C": 9.4, "H": 5.7, "O": 17.4, "N": 12.0, "F": 15.7}}, "structure": {"cell": {"a": 5.845, "b": 8.368, "c": 10.089, "alpha": 107.42, "beta": 93.32, "gamma": 97.67}, "sites": [["C", "2i", 0.0357, 0.145, 0.2725], ["C", "2i", 0.0731, 0.9889, 0.2705], ["C", "2i", 0.0712, 0.1122, 0.6641], ["C", "2i", 0.1926, 0.6202, 0.6676], ["C", "2i", 0.257, 0.3635, 0.0237], ["C", "2i", 0.2919, 0.4907, 0.1521], ["C", "2i", 0.2984, 0.8761, 0.6036], ["C", "2i", 0.3874, 0.6298, 0.7757], ["C", "2i", 0.4009, 0.2404, -0.0041], ["C", "2i", 0.4216, 0.7561, 0.9048], ["C", "2i", 0.4674, 0.493, 0.2522], ["H", "2i", 0.0316, 0.553, 0.6873], ["H", "2i", 0.1485, 0.2236, 0.2274], ["H", "2i", 0.1213, 0.3619, 0.9451], ["H", "2i", 0.1829, 0.5886, 0.1765], ["H", "2i", 0.2333, 0.5515, 0.5638], ["H", "2i", 0.31, 0.8525, 0.9294], ["H", "2i", 0.3627, 0.0967, 0.5554], ["H", "2i", 0.379, 0.1424, 0.8956], ["H", "2i", 0.4915, 0.591, 0.3527], ["O", "2i", 0.0413, 0.2508, 0.6549], ["O", "2i", 0.4625, 0.8156, 0.5479], ["N", "2i", 0.1475, 0.7879, 0.6664], ["N", "2i", 0.2542, 0.034, 0.6078], ["F", "2i", 0.2532, 0.9238, 0.2113]], "relaxed_in": "r²SCAN+rVV10", "starting_structure": "a measured one from the Crystallography Open Database"}, "ground_state": {"method": "r²SCAN+rVV10", "program": "our DFT code", "energy_above_hull_meV_per_atom": 248, "magnetic_order": "none"}, "notes_on_the_results": {"notes": ["The remaining notes are on the crystal's structure and ground state.", "Its volume ends 7% smaller than in the measured structure from which it began. The calculation leaves out thermal and zero-point expansion."]}, "run_times": {"this_property": ["Our DFT code, r²SCAN+rVV10 single point with Bader charges (50 atoms, 96 k-points): 34 s on 16 vCPUs (AMD EPYC)."]}}